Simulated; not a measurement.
{"formula": "Lu(NO3)(OH)2", "space_group": "P2_1", "property": "refractive index and optical absorption", "method": {"name": "r²SCAN+rVV10 by independent particles, moved to HSE06's gap, without excitons, local fields, phonons or spin–orbit coupling", "program": "dft", "known_error": "In our tests on 54 crystals with direct gaps over 1.2 eV, it missed the refractive index measured below the gap by 3% on average, while Abbe numbers were about a quarter too high, and absorption near the edge was often only half the measured."}, "notes": ["Local fields would lower the index and the absorption most for light polarised perpendicular to its layers. In our tests on four layered semiconductors, that index less the one within the layers was 0.2 to 0.6 too high, so a large birefringence may be half the real one, and a small one many times too small or of the wrong sign.", "r²SCAN puts lutetium's filled 4f level too high, so it may form the valence top here or mix into it, where a real crystal's doesn't.", "The nitrate ion also absorbs light near 4.1 eV, by an excitation within the ion, which a band gap leaves out (in water at 303 nm: Holliman et al., 2017, Sci. Rep. 7, 11105).", "Coordinates of k are in the reciprocal axes of the conventional cell.", "The remaining notes are on the crystal's structure and ground state.", "The gap in r²SCAN+rVV10 is typically 20 to 30% too narrow, by our tests."], "caution": "Some of these results are doubtful; see the notes after them.", "values": {"refractive_index_at_long_wavelengths": 1.77, "electronic_permittivity": 3.12, "refractive_index_at_589_nm": 1.79, "refractive_index_at_589_nm_by_polarisation": {"perpendicular to the bc plane": 1.72, "along b": 1.76, "along c": 1.88}, "birefringence_at_long_wavelengths": 0.152, "birefringence_at_589_nm": 0.162, "abbe_number": 48, "onset_of_direct_absorption_at_1_per_μm_eV": 5.63, "onset_above_band_gap_eV": 0.02, "onset_of_direct_absorption_at_10_per_μm_eV": 6.02, "direct_absorption_at_589_nm_per_μm": 0, "efficiency_of_an_ideal_solar_cell_0.5_μm_thick_by_direct_absorption_percent": 0.0}, "structure": {"cell": {"a": 6.131, "b": 3.543, "c": 7.685, "beta": 95.65}, "sites": [["Lu", "2a", 0.2393, 0, 0.4121], ["N", "2a", 0.2781, 0.3493, 0.08], ["H", "2a", 0.0916, 0.0073, 0.7535], ["H", "2a", 0.3315, 0.4841, 0.6908], ["O", "2a", 0.017, 0.0103, 0.6366], ["O", "2a", 0.1455, 0.0866, 0.101], ["O", "2a", 0.311, 0.4693, 0.9369], ["O", "2a", 0.3763, 0.4934, 0.5739], ["O", "2a", 0.38, 0.4828, 0.2203]], "relaxed_in": "r²SCAN+rVV10", "starting_structure": "a guess, made by putting other elements into another crystal's structure, and relaxing or resizing it with learned potentials"}, "ground_state": {"method": "r²SCAN+rVV10", "program": "dft", "energy_above_hull_meV_per_atom": 0, "magnetic_order": "none"}, "notes_on_the_results": {"notes": ["Every transition is moved up by 1.49 eV, which makes the least direct gap 5.62 eV, as in HSE06. That is also its band gap, to within 0.02 eV.", "The transition across r²SCAN+rVV10's least direct gap, at a point near k = (0.4, 0.36, −0.26), is weak: its Kane energy 2|p|²/m is 0.03 eV, as a mean over polarisations. No transition at that point up to 3.0 eV higher has a mean Kane energy of 1 eV.", "The polarisations' onsets lie close together: their spread, from where one reaches 1 per μm to where all do, is 0.06 eV.", "Up to 13 eV, the mean ε₂, smoothed by 0.1 eV, has peaks of 2.9 at 6.9 eV, 3.8 at 11.0 eV and 3.6 at 12.0 eV.", "Spin–orbit coupling, which is left out, narrows the band gap by 0.05 eV, and may move the onsets by as much.", "The onsets share the error of HSE06's gap. In our tests on crystals other than halides to which it gave 4 to 6 eV, HSE06 missed 14 measured band gaps by 0.4 eV on average, nearly always too narrow, and 28 edges of absorption by as much, either way."]}, "run_times": {"this_property": ["HSE06 single point with band energies (18 atoms, 36 k-points, bands at 7 k-points): 34 s on 16 vCPUs (Intel Xeon).", "r²SCAN+rVV10 single point with independent-particle optics (18 atoms, 96 k-points, 48-point k-mesh for the optics, 115 bands, k·p interpolation between the k-points): 38 s on 4 vCPUs (AMD EPYC).", "r²SCAN+rVV10 single point with independent-particle optics (18 atoms, 96 k-points, 1 k-point for the optics, 38 empty bands): 68 s on 4 vCPUs (Intel Xeon).", "Together these used 16 vCPU-minutes."]}}